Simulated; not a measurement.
{"material": "amorphous Al₅₀Si₅₀ oxynitride with 38% N", "nominal_atomic_percent": {"Al": 20.24, "N": 22.62, "O": 36.9, "Si": 20.24}, "how_its_cells_were_made": "The learned potential PET-MAD-S 1.6 cooled 6 melts of about 100 atoms (starting temperature 3800 to 4200 K) at 83 to 92 K/ps, with its pressure corrected to DFT's, to 45% of their starting temperature, and then to 300 K in a few ps. VASP, in r²SCAN+rVV10 without spin, then relaxed each glass's atoms and volume at 0 K. Springs kept the hot anions from pairing. So fast a quench leaves more disorder than a real glass has, and the composition may really crystallise or unmix.", "cell": "Number 3 of 6. One cell's values scatter about the glass's.", "atoms_in_the_cell": {"Al": 20, "N": 22, "O": 37, "Si": 20}, "structure": {"method": "A learned potential's quench, last relaxed in r²SCAN+rVV10 by our DFT code.", "cubic_cell_side_angstrom": 10.49, "positions_angstrom": {"Al": [[0.64, 0.4, 7.92], [5.98, 3.31, 2.13], [10.46, 6.49, 3.52], [3.7, 7.93, 7.74], [8.71, 4.67, 5.92], [6.57, 6.05, 0.76], [6.42, 5.67, 3.89], [7.78, 8.76, 10.2], [7.9, 1.14, 7.27], [2.49, 5.83, 8.56], [2.92, 8.12, 0.51], [0.69, 2.51, 5.57], [1.3, 3.27, 9.95], [1.09, 1.81, 2.5], [9.25, 0.79, 3.39], [4.99, 5.5, 6.26], [7.22, 3.37, 9.91], [0.5, 9.13, 2.26], [3.24, 6.21, 3.45], [9.23, 6.01, 0.42]], "N": [[8.34, 8.23, 6.34], [1.67, 6.71, 4.56], [4.15, 10.3, 3.86], [9.73, 8.12, 3.09], [3.24, 8.57, 5.98], [0.9, 3.03, 1.21], [10.16, 6.94, 9.57], [6.34, 6.72, 6.46], [1.07, 5.97, 7.36], [10.34, 4.31, 9.22], [10.3, 5.59, 1.91], [7.38, 4.38, 4.77], [7.84, 7.37, 1.09], [4.42, 0.48, 6.61], [8.7, 5.64, 7.49], [1.5, 1.15, 6.52], [7.09, 7.4, 3.83], [5.54, 2.54, 3.77], [2.69, 4.54, 9.84], [3.56, 7.6, 2.27], [3.15, 9.88, 1.17], [7.16, 2.47, 0.94]], "O": [[1.03, 9.43, 8.78], [1.1, 8.37, 0.76], [4.74, 9.07, 8.48], [0.03, 2.12, 3.94], [5.26, 3.66, 9.44], [1.57, 4.03, 5.47], [6.95, 10.33, 7.79], [8.2, 2.5, 8.58], [4.44, 3.73, 1.36], [9.77, 3.16, 6.65], [4.99, 6.04, 0.05], [5.27, 1.19, 9.02], [7.78, 0.41, 2.53], [5.19, 1.05, 1.59], [7.75, 5.02, 10.34], [7.36, 7.65, 8.93], [1.82, 9.15, 3.59], [5.93, 9.22, 5.43], [0.13, 0.34, 2.25], [7.23, 1.96, 5.94], [4.66, 5.78, 4.46], [6.45, 5.08, 2.24], [0.48, 8.85, 5.92], [2.83, 7.45, 9.33], [3.23, 2.14, 4.96], [9.06, 10.34, 4.78], [6.8, 10.08, 0.24], [9.47, 0.16, 7.24], [3.33, 2.63, 7.77], [2.35, 4.91, 2.67], [3.19, 1.84, 10.25], [9.39, 9.42, 10.29], [5.32, 3.78, 6.33], [3.81, 6.14, 7.41], [2.95, 1.67, 2.48], [0.37, 1.91, 8.92], [10.02, 5.54, 5.01]], "Si": [[3.4, 9.22, 2.74], [4.16, 1.57, 3.76], [3.12, 1.58, 6.5], [6.91, 7.96, 5.43], [5.37, 10.44, 7.97], [1.8, 8.36, 5.12], [4.41, 9.72, 5.45], [6.34, 3.11, 5.23], [4.25, 2.4, 9.06], [3.67, 0.97, 1.08], [9.76, 3.03, 8.33], [8.16, 7.85, 2.66], [1.08, 5.52, 5.74], [9.45, 9.44, 6.03], [0.17, 8.54, 9.84], [10.17, 5.79, 8.34], [6.85, 0.84, 1.25], [1.07, 4.54, 1.84], [7.7, 7.03, 7.49], [4.23, 4.61, 0.06]]}}, "density": {"method": "The volume that VASP's r²SCAN+rVV10 gave after the learned potential's quench.", "known_error": "It was 4% from the measured density (root mean square) in 45 oxide glasses and dense films.", "g_per_cm3": 2.88}, "thermal_conductivity": {"method": "Calculated by the harmonic theory of Allen and Feldman, in r²SCAN+rVV10 without spin, by our plane-wave PAW DFT code. That relaxed the cell's atoms again at its volume, to 0.003 eV/Å, and found its force constants by perturbation theory, at 500 eV and Γ. They were interpolated to 4×4×4 wavevectors, with the long-ranged forces of the Born charges. A mode's diffusivity sums its couplings to the others by the heat flux, and we gave that sum's delta function a Gaussian's standard deviation of 1.6 meV, which is four spacings of the lower half of the modes. The modes have Bose–Einstein statistics, and the structure is frozen at every temperature. Anharmonicity, the long free paths of sound waves, any electrons' heat and a film's interfaces are left out.", "known_error": "It usually reads low, and it failed its check on films. For about 55 bulk oxide glasses at room temperature, it gave a median 0.8 of the measured value, and 0.65 to 1.1 for eight in ten. About a quarter of those were measured as diffusivities, which we multiplied by our own heat capacities. For 19 oxide and nitride films the median was 0.8 too, but that range was 0.5 to 1.6, and it predicted the changes between one laboratory's films no better than assuming none. In–Zn and In–Ga–Zn oxides read 0.45 to 0.75, and no oxide of Hf or Zr could be checked. Other temperatures are nearly unchecked, and the cold values can be much lower still, as Si₃N₄'s was at 100 K.", "cautions": ["Some of these results are doubtful; see the notes after them."], "at_300_k_w_per_m_k": 1.22, "along_x_y_and_z_at_300_k_w_per_m_k": [1.2, 1.16, 1.29], "by_temperature_w_per_m_k": {"100 K": 0.5, "150 K": 0.769, "200 K": 0.967, "250 K": 1.11, "300 K": 1.22, "400 K": 1.36, "500 K": 1.44, "600 K": 1.49}, "notes_on_the_results": {"cautions": ["In this cell, halving or doubling the Gaussian changes the value at 100 K by 10%."]}}, "dielectric_response": {"method": "Perturbation theory in r²SCAN+rVV10 by our DFT code, on a shifted 2×2×2 mesh, with the ions' part from the harmonic modes at Γ. One soft mode can dominate that part in a cell.", "known_error": "These weren't themselves checked against measurements. In 356 oxide cells both constants were a median 2% above those of a method in VASP, whose static constant erred by about 25% against measured oxides. That one was 1.6 to 1.8 times too high for five of nine films with much La or Zr, and only 0.4 to 0.6 of the four highest measured constants, those of Nb₂O₅, SrTa₂O₆, LaLuO₃ and a bismuth borate.", "electronic_dielectric_constant": 3.13, "static_dielectric_constant": 7.46, "mean_born_charges_e": {"Al": 2.78, "N": -2.19, "O": -1.88, "Si": 3.11}}, "run_times": ["r²SCAN+rVV10 relaxation, perturbation theory with a field and Allen–Feldman sums in our DFT code (99 atoms): 447 s on 16 vCPUs (AMD EPYC)."]}